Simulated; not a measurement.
{"formula": "YInTe3", "space_group": "Ama2", "property": "Pockels effect", "method": {"name": "r²SCAN perturbation theory for χ⁽²⁾, the Raman tensors and the Born charges, and r²SCAN+rVV10 finite displacements for the vibrations at Γ, in a clamped cell at 0 K and at low optical frequency", "program": "The DFT code, with our own scripts for combining those by Veithen, Gonze and Ghosez's formula", "known_error": "In our tests on three crystals whose gaps in r²SCAN are under 1.5 eV, CdSe's r was 0.9 times the measured one, GaAs's 1.4 times, and CuCl's had the wrong sign."}, "notes": ["r is in Voigt's notation, with x, y and z along a, b and c. Symmetry gives the entries that aren't listed, and all change sign in the inverted crystal.", "Each largest value is over all polarisations of the light and directions of the field. The field's sense, which isn't given, is the one that makes r positive, and its parts' signs follow that.", "A field E changes the refractive index n by −n³rE/2.", "The values leave out spin–orbit coupling.", "The remaining notes are on the crystal's structure and ground state.", "Without spin–orbit coupling, a narrow gap in r²SCAN+rVV10 of a compound of Sb, Te, Hg or Tl can be too wide as well as too narrow.", "With spin–orbit coupling a gap in r²SCAN+rVV10 is usually too narrow, so it needn't be nearer the real one than the gap without."], "caution": "The crystal's structure or ground state is in some doubt; see the notes after the results.", "values": {"largest_r_pm_per_V": 5.36, "largest_n3r_pm_per_V": 136, "largest_n3r_over_the_permittivity_along_the_field_pm_per_V": 9.48, "of_the_largest_r": {"light_polarised": "along c", "field": "along c", "electrons_part_pm_per_V": 3.29, "ions_part_pm_per_V": 2.06, "clamped_permittivity_along_the_field": 14.3, "vibrations_that_give_most": [{"frequency_cm-1": 111, "part_pm_per_V": 2.52, "kinetic_energy": "79% on Te and 15% on Y"}, {"frequency_cm-1": 158, "part_pm_per_V": -1.04, "kinetic_energy": "52% on Te, 33% on Y and 14% on In"}, {"frequency_cm-1": 101, "part_pm_per_V": 0.86, "kinetic_energy": "83% on Te"}]}, "r_pm_per_V": {"r33": 5.36, "r23": -3.5, "r51": -3.14, "r13": -2.55, "r42": -1.61}, "electrons_parts_pm_per_V": {"r33": 3.29, "r23": -1.64, "r51": -2.44, "r13": -2.59, "r42": -1.16}, "ions_parts_pm_per_V": {"r33": 2.06, "r23": -1.86, "r51": -0.7, "r13": 0.04, "r42": -0.45}, "refractive_indices_for_light_polarised": {"along a": 2.852, "along b": 2.473, "along c": 2.939}}, "structure": {"cell": {"a": 4.418, "b": 23.582, "c": 7.241}, "sites": [["Y", "4b", 0.25, 0.1684, 0], ["In", "4b", 0.25, 0.3759, 0.0702], ["Te", "4b", 0.25, 0.0679, 0.7297], ["Te", "4b", 0.25, 0.2709, 0.2661], ["Te", "4b", 0.25, 0.3966, 0.6966]], "relaxed_in": "r²SCAN+rVV10", "starting_structure": "a calculated one from the Alexandria database"}, "ground_state": {"method": "r²SCAN+rVV10", "program": "dft", "energy_above_hull_meV_per_atom": 41, "magnetic_order": "none"}, "notes_on_the_results": {"notes": ["The electrons' response keeps r²SCAN's own gap, which is about 1.1 eV on its k-mesh, though a mesh can miss the band edges. The cell is clamped, as above its acoustic resonances, so the part that a piezoelectric strain adds is left out.", "The product n³r is largest for about the same light and field as r.", "The ratio of n³r to the clamped permittivity along the field is largest for about the same light and field as r.", "The remaining notes are on the crystal's structure and ground state.", "In a separate calculation of its elastic constants at 0 K, a strain lowered the structure's energy, so it came out mechanically unstable. These values are for it undistorted."]}, "run_times": {"this_property": ["r²SCAN DFPT Raman tensors and χ⁽²⁾ with their ground state (10 atoms, 80 k-points, 539-point k-mesh for the density and further k-points of its own for the field's response): 8.0 min on 16 vCPUs (Intel Xeon).", "r²SCAN+rVV10 finite-difference Γ-point phonons with their ground state (10 atoms, 60 k-points): 3.9 min on 16 vCPUs (Intel Xeon).", "r²SCAN DFPT permittivity and Born charges with their ground state (10 atoms, 60 k-points, further k-points of its own for the field's response): 7.8 min on 4 vCPUs (Intel Xeon Platinum 8488C).", "Together these used 3.7 vCPU-hours."]}}